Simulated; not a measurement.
{"formula": "SrPdSnSi2", "space_group": "I4mm", "property": "band gap", "method": {"name": "HSE06, without phonons or spin–orbit coupling", "program": "dft", "known_error": "In our tests HSE06 closed several narrow gaps, of up to 0.3 eV, and an optical one of 0.75 eV. A zero can also be false where the real crystal has a lower symmetry."}, "structure": {"cell": {"a": 4.513, "c": 10.477}, "sites": [["Sr", "2a", 0, 0, 0], ["Pd", "2a", 0, 0, 0.3454], ["Sn", "2a", 0, 0, 0.6026], ["Si", "4b", 0, 0.5, 0.2547]], "relaxed_in": "r²SCAN", "starting_structure": "a calculated one from the Open Quantum Materials Database"}, "values": {"band_gap_eV": 0.0, "band_gap_with_spin_orbit_eV": null}, "ground_state": {"method": "r²SCAN", "program": "dft", "energy_above_hull_meV_per_atom": 91, "band_gap_eV": 0.0, "band_gap_with_spin_orbit_eV": 0.0, "magnetic_order": "none"}, "notes_on_the_results": {"notes": ["HSE06 with spin–orbit coupling wasn't run, since so plain a metal would have no gap with it either."]}, "run_times": {"this_property": ["HSE06 single point with band energies (5 atoms, 147 k-points, bands at 4 k-points): 11 s on 16 vCPUs (AMD EPYC)."]}}